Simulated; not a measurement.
{"formula": "WRh3Ga2", "space_group": "P4/mmm", "property": "Bader charges", "method": {"name": "r²SCAN, with Bader's analysis of the density", "program": "our DFT code", "known_error": "In our tests on over 100 crystals, our DFT code's and VASP's mean charges of an element differed by 0.01 e in the median, and by about 0.3 e at most, in perchlorates, where our DFT code's match a calculation with all the electrons."}, "notes": ["A Bader charge is not an oxidation state: in a salt it's usually smaller, and in an alloy it also counts how the atoms share the space.", "Our own script averages the atoms' charges, and gives any maximum of the density on a bond between two like atoms of a non-metal or metalloid to those atoms.", "Electrons between the atoms, as in an electride, count as an atom's unless the density has a maximum there.", "The values leave out spin–orbit coupling."], "values": {"mean_charges_e": {"W": 0.8, "Rh": -0.69, "Ga": 0.63}, "mean_basin_volumes_Å3": {"W": 14.3, "Rh": 15.8, "Ga": 10.7}}, "structure": {"cell": {"a": 2.851, "c": 10.227}, "sites": [["W", "1a", 0, 0, 0], ["Rh", "1d", 0.5, 0.5, 0.5], ["Rh", "2h", 0.5, 0.5, 0.1819], ["Ga", "2g", 0, 0, 0.3417]], "relaxed_in": "r²SCAN", "starting_structure": "a calculated one from the Alexandria database"}, "ground_state": {"method": "r²SCAN", "program": "our DFT code", "energy_above_hull_meV_per_atom": 30, "magnetic_order": "none"}, "run_times": {"this_property": ["Our DFT code, r²SCAN single point with Bader charges (6 atoms, 1,014 k-points): 12 s on 4 vCPUs (AMD EPYC)."]}}